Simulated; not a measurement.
{"formula": "LaVO4", "space_group": "P2_1/c", "property": "band gap under pressure", "method": {"name": "r²SCAN, from cells of slightly less and more volume with the shape and atoms relaxed, at 0 K", "program": "dft", "known_error": "In our tests of r²SCAN on nine mostly stiff crystals without moments, the gap's dE/d ln V was on average 1.0 eV from the measured one and its dE/dP 7 meV per GPa, though a soft crystal's error per GPa can be many times that."}, "notes": ["The remaining notes are on the crystal's structure and ground state.", "A real form can lie above another if it is made at high pressure or temperature. DFT can also misrank two forms, as r²SCAN puts rutile above anatase, and hcp Co above bcc.", "In our tests on thirteen oxides of pentavalent V, the gap in r²SCAN was from 13% narrower than the measured one to 30% wider, and more often wider."], "caution": "Some of these results are doubtful; see the notes after them.", "values": {"gap_slope_with_pressure_meV_per_GPa": 8.2, "gap_slope_with_log_volume_eV": -0.85, "least_direct_gap_slope_with_log_volume_eV": -1.32, "hydrostatic_bulk_modulus_GPa": 105}, "measured": ["The measured bulk modulus is 106 GPa, at room temperature, by x-ray diffraction under pressure (quoted by Errandonea and Garg, arXiv:1805.12418, 2018).", "Crystals usually soften as they warm, so a modulus that is measured at room temperature tends to lie below the true one at 0 K.", "Measured: bulk modulus 106 GPa (equation of state)."], "structure": {"cell": {"a": 6.723, "b": 7.29, "c": 8.399, "beta": 125.72}, "sites": [["La", "4e", 0.1756, 0.1564, 0.2781], ["V", "4e", 0.3137, 0.6649, 0.1988], ["O", "4e", 0.1115, 0.6562, 0.6141], ["O", "4e", 0.1815, 0.0016, 0.7541], ["O", "4e", 0.3424, 0.6054, 0.0181], ["O", "4e", 0.3911, 0.2203, 0.1184]], "relaxed_in": "r²SCAN", "starting_structure": "a measured one from the Crystallography Open Database"}, "ground_state": {"method": "r²SCAN", "program": "dft", "energy_above_hull_meV_per_atom": 10, "band_gap_eV": 3.94, "magnetic_order": "none"}, "notes_on_the_results": {"notes": ["With 2% less and more volume (steps of 0.02 in ln V), and the shape and atoms relaxed, the pressure changes by +2.19 and −1.99 GPa, which is a bulk modulus of 105 GPa. Each 1% of volume changes a by 0.27%, b by 0.33% and c by 0.30%, and the angles too.", "The r²SCAN gap changes by +17 meV when squeezed and by −17 meV when stretched, so dE/d ln V is −0.85 eV and dE/dP is 8.2 meV per GPa.", "The least direct gap changes by +26 meV when squeezed and by −27 meV when stretched, so its dE/d ln V is −1.32 eV and its dE/dP is 12.7 meV per GPa.", "A slope of under 1 eV in the volume is within the method's error, so even its sign is unsure.", "The remaining notes are on the crystal's structure and ground state.", "The crystal lies 10 meV per atom above another structure of this formula, one from the Materials Project in space group I4_1/amd."]}, "run_times": {"this_property": ["r²SCAN relaxation in a fixed cell, 9 runs (24 atoms, 120 k-points): from 26 s (3 steps) to 73 s (4 steps) on 16 vCPUs (AMD EPYC), summing to 6.6 min.", "r²SCAN single point with band energies, 3 runs (24 atoms, bands at 57 k-points): from 9 s (36 k-points) to 9 s (30 k-points) on 16 vCPUs (AMD EPYC), summing to 27 s.", "Together these used 1.9 vCPU-hours."]}}